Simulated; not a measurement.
{"material": "amorphous InGaZnO₄", "defect": "Te in place of Ga", "method": "These results are calculated by density functional theory, in the hybrid HSE06 unless a key names another functional. The film is modelled by 6 periodic cells, with no surface, which were chosen from 8 for a low energy and a wide gap. First the learned potential PET-MAD-S 1.6 quenched them from the melt at about 60 K/ps, with springs to keep hot anions from pairing. r²SCAN then aged each by keeping whichever of over 100 local disturbances lowered it, and r²SCAN+rVV10 relaxed it to zero stress. Plain r²SCAN then relaxed its atoms once more. Each site is a random Ga atom of a cell. The film only relaxes about the defect, and isn't melted or annealed with it, so an impurity that was there during growth may be bonded otherwise. Our plane-wave PAW DFT code relaxed each charge at fixed volume and spin, first in r²SCAN (500 eV) from distorted starts and from the neighbouring charges' structures, and then in HSE06 (450 eV) from the best of those, at the k-point (¼, ¼, ¼), with Γ too for the band edges. Spin–orbit coupling and zero-point motion are left out. Charged cells have Kumagai and Oba's correction, and vertical levels that of Gake et al., both in our own code, with the film's dielectric constants from perturbation theory in r²SCAN, at Γ in one to three of its cells.", "known_error": "In our tests, mostly on vacancies, H and main-group guests in oxides and nitrides, a site's thermodynamic level in HSE06 moved by 0.05 eV in VASP at the same structures (root mean square), by 0.2 in a cell four times as large, and by 0.2 with 60% more starts, which moved a mean of six sites by 0.1. Most hardly moved, and a few by 1 eV or more. Those starts moved HSE06's vertical levels by 0.4 eV, and formation energies in both HSE06 and r²SCAN by 0.2, apart from two sites in Si₃N₄. Where we compared them, HSE06's gaps of such cells lay from about 1.5 eV under measured ones (SiO₂ and AlN) to about 1 over (Nb₂O₅), so whether a level near an edge is in a real film's gap isn't settled.", "check_against_measurements": "In HSE06, eleven vertical levels in amorphous oxides were 0.9 eV from measured absorption, photoemission and detrapping energies (root mean square), which misses our bar of 0.6, though an absorption also has the attraction that these leave out. The error in a change was 1.2 eV, against 2.1 for predicting none. HSE06's thermodynamic levels in two silicate glasses failed against redox potentials in melts: under 80% of pairs were in order, and changes were worse than predicting none. A melt compensates each charge and these cells don't, and the errors follow the defect's charge, by about 1 eV for each unit.", "definitions": "A level is the Fermi level at which two relaxed charges are equal in energy, whatever barrier lies between them. A vertical level keeps the atoms of its first charge, and has no attraction between electron and hole. Each method's edges are its own highest filled and lowest empty levels of the same cell with nothing added. They can be tail states, and they and the film's own traps can lie on the miscoordinated atoms that a fast quench leaves. U is the level at which a charge gains an electron less that at which it loses one. It is given only at sites where every carrier is on or beside the defect, and the spin on the Te changes in both steps with no bond between anions made or broken, so its mean needn't be the difference of the mean levels. A carrier counts as spread if under about half of it lies in a sphere of 15 atoms' volume. So small a cell can't hold a shallow, hydrogen-like state. A state with no unpaired electron is spin-restricted. Each method has its own state of each charge, which is the lowest that it found, except that one with a spread carrier has to be 0.7 eV lower to count, and one with a carrier trapped elsewhere 0.5 eV. Charges that weren't tried can be lower, as the film itself can trap further carriers. A bond is any contact within 0.45 Å of the covalent radii's sum that no third atom bridges at over 80°. Formation energies have the Fermi level at the method's own valence edge, and exchange atoms with trigonal Te and α-Ga. They leave out what the glass itself gained, where undoing the defect shows a gain. If the Te held all the change, its formal valence would be the charge plus 3. An atom's spin or share is that in its Voronoi cell.", "charges_tried": ["+3", "+2", "+1", "0"], "site": "6 of 6", "place_angstrom": [-0.01, 5.17, 2.72], "bonds_of_the_Ga_that_was_there_in_r2scan": "O at 1.82, O at 1.84, O at 1.88, O at 1.90 Å", "the_host_cells_atoms_by_number_of_bonds_in_r2scan": {"Ga": {"4": 10, "5": 4, "6": 1}, "In": {"5": 8, "6": 7}, "O": {"3": 29, "4": 31}, "Zn": {"3": 1, "4": 10, "5": 4}}, "structure_before_relaxing_made_from_the_r2scan_host": {"lattice_angstrom": [[10.852, 0.009, 0.116], [0.005, 11.096, 0.023], [0.115, 0.02, 10.898]], "positions_angstrom": {"Ga1": [1.98, 8.16, 0.97], "Ga2": [5.51, 4.21, 3.62], "Ga3": [10.78, 1.68, 2.45], "Ga4": [3.16, 4.22, 8.77], "Ga5": [2.85, 0.72, 4.8], "Ga6": [7.01, 8.14, 6.9], "Ga7": [9.15, 3.21, 10.74], "Ga8": [3.76, 7.09, 9.47], "Ga9": [5.55, 5.18, 7.57], "Ga10": [4.86, 7.73, 2.02], "Ga11": [4.9, 6.99, 5.09], "Ga12": [1.64, 10.48, 9.37], "Ga13": [3.97, 1.52, 7.95], "Ga14": [0.06, 2.41, 5.04], "In15": [0.74, 5.44, 10.12], "In16": [9.33, 0.13, 10.84], "In17": [3.83, 9.48, 6.91], "In18": [6.89, 8.58, 10.39], "In19": [1.81, 6.89, 6.87], "In20": [9.7, 8.4, 8.48], "In21": [9.42, 7.43, 0.89], "In22": [0.25, 2.29, 8.01], "In23": [10.63, 9.72, 3.07], "In24": [7.03, 9.74, 2.78], "In25": [8.84, 0.07, 5.67], "In26": [7.78, 1.88, 2.81], "In27": [2.65, 11.22, 1.82], "In28": [6.36, 1.34, 10.68], "In29": [6.59, 5.05, 0.94], "O30": [7.24, 0.03, 4.24], "O31": [2.4, 2.44, 8.46], "O32": [6.36, 2.83, 1.26], "O33": [9.89, 6.07, 4.13], "O34": [5.69, 9.21, 1.35], "O35": [6.45, 10.56, 9.72], "O36": [4.61, 5.48, 9.2], "O37": [4.25, 0.77, 0.54], "O38": [7.52, 0.29, 1.38], "O39": [4.84, 8.38, 10.06], "O40": [3.23, 7.75, 5.34], "O41": [2.32, 6.85, 10.66], "O42": [8.4, 1.73, 9.76], "O43": [2.53, 4.11, 10.57], "O44": [-0.14, 0.96, 6.41], "O45": [4.26, 1.05, 6.19], "O46": [8.71, 8.5, 2.8], "O47": [10.74, 3.49, 9.83], "O48": [7.59, 7.55, 8.59], "O49": [2.96, 8.03, 8.11], "O50": [9.97, 6.67, 9.68], "O51": [7.92, 4.44, 10.33], "O52": [2.38, 10.36, 5.8], "O53": [7.41, 1.24, 6.77], "O54": [4.79, 6.08, 1.21], "O55": [9.07, 9.21, 10.45], "O56": [1.63, 5.49, 5.31], "O57": [1.62, 2.02, 1.53], "O58": [10.26, 9.62, 5.09], "O59": [10.41, 0.04, 1.59], "O60": [4.02, 0.57, 3.37], "O61": [1.85, 5.41, 2.53], "O62": [0.33, 8.14, 1.71], "O63": [2.05, 2.44, 4.96], "O64": [2.31, 9.88, 11.06], "O65": [9.35, 2.55, 1.52], "O66": [4.03, 3.65, 2.54], "O67": [5.84, 9.59, 6.77], "O68": [3.09, 8.12, 2.42], "O69": [3.36, 10.88, 8.65], "O70": [6.24, 2.58, 4.07], "O71": [5.53, 6.85, 6.8], "O72": [7.85, 7.39, 5.49], "O73": [10.42, 3.55, 6.54], "O74": [10.58, 7.14, 6.85], "O75": [5.79, 7.75, 3.66], "O76": [4.19, 3.95, 7.16], "O77": [1.3, 11.23, 3.43], "O78": [8.48, 9.68, 7.24], "O79": [10.24, 5.44, 1.14], "O80": [9.61, 1.44, 4.08], "O81": [7.25, 4.56, 7.67], "O82": [7.41, 6.98, 0.69], "O83": [0.5, 0.83, 9.68], "O84": [4.46, 5.23, 4.71], "O85": [0.61, 9.52, 8.22], "O86": [7.01, 5.08, 3.0], "O87": [1.76, 5.32, 8.25], "O88": [5.48, 2.07, 8.86], "O89": [0.21, 3.41, 3.37], "Zn90": [6.93, 10.81, 7.91], "Zn91": [4.45, 10.25, 10.31], "Zn92": [3.23, 5.01, 1.14], "Zn93": [7.74, 6.73, 3.68], "Zn94": [10.51, 5.32, 5.87], "Zn95": [1.59, 2.38, 10.54], "Zn96": [7.19, 2.69, 8.01], "Zn97": [9.67, 7.8, 5.23], "Zn98": [2.2, 3.36, 3.05], "Zn99": [2.99, 4.13, 5.66], "Zn100": [5.96, 1.13, 5.34], "Zn101": [0.63, 10.22, 6.4], "Zn102": [4.82, 1.91, 2.2], "Zn103": [8.26, 5.74, 8.96], "Zn104": [2.43, 6.71, 3.83], "Te105": [-0.01, 5.17, 2.72]}}, "gap_in_hse06_ev": 2.77, "gap_in_r2scan_ev": 1.54, "levels": [{"charges": "+3/+2", "above_valence_edge_in_hse06_ev": 1.96, "below_conduction_edge_in_hse06_ev": 0.81, "above_valence_edge_in_r2scan_ev": 0.92}, {"charges": "+2/+1", "above_valence_edge_in_hse06_ev": 1.31, "below_conduction_edge_in_hse06_ev": 1.46, "above_valence_edge_in_r2scan_ev": 0.41}, {"charges": "+1/0", "above_valence_edge_in_hse06_ev": null, "below_conduction_edge_in_hse06_ev": null, "notes_on_hse06": ["Here there is no value, as a carrier is spread over the cell at charge 0."]}, {"charges": "+3/+1", "above_valence_edge_in_hse06_ev": 1.63, "below_conduction_edge_in_hse06_ev": 1.13, "above_valence_edge_in_r2scan_ev": 0.67}], "vertical_levels": [{"from_charge": "+2", "to_charge": "+3", "above_valence_edge_in_hse06_ev": 0.42, "below_conduction_edge_in_hse06_ev": 2.35}, {"from_charge": "+2", "to_charge": "+1", "above_valence_edge_in_hse06_ev": 2.61, "below_conduction_edge_in_hse06_ev": 0.16}, {"from_charge": "+1", "to_charge": "+2", "above_valence_edge_in_hse06_ev": 0.11, "below_conduction_edge_in_hse06_ev": 2.66}], "u_by_charge_in_hse06_ev": {"+2": -0.65}, "states_in_hse06": [{"charge": "+3", "unpaired_electrons": 0, "lowest_of_the_charges_tried_at_fermi_levels": "below 1.63 eV", "formation_energy_in_r2scan_ev": -0.94, "correction_included_in_hse06_ev": 1.46, "bonds_of_the_added_Te": "O at 1.81, O at 1.86, O at 1.91, O at 1.92, O at 1.93 Å", "unpaired_electrons_tried_in_either_method": [0], "starts": {"HSE06": 1, "r²SCAN": 20}, "largest_force_ev_per_angstrom": 0.028, "relaxed_positions_of_atoms_that_moved_over_0.15_angstrom": {"Ga3": [10.58, 1.67, 2.41], "Ga5": [3.05, 0.82, 4.98], "Ga6": [7.08, 8.0, 6.87], "Ga11": [4.76, 6.92, 5.08], "Ga14": [0.02, 2.71, 5.15], "In15": [0.91, 5.47, 9.9], "In17": [3.84, 9.35, 7.04], "In19": [1.65, 6.79, 6.74], "In21": [9.34, 7.42, 1.08], "In22": [0.27, 2.44, 8.07], "In23": [10.52, 9.51, 3.08], "In24": [7.07, 9.92, 2.71], "In25": [8.9, 0.23, 5.67], "In26": [7.68, 2.02, 2.75], "In27": [2.69, 11.02, 1.8], "O30": [7.35, 0.21, 4.17], "O33": [11.37, 7.57, 4.33], "O34": [5.83, 9.11, 1.34], "O39": [4.88, 8.4, 9.84], "O44": [-0.12, 1.18, 6.48], "O49": [2.83, 7.87, 8.06], "O50": [10.09, 6.63, 10.06], "O51": [7.8, 4.31, 10.32], "O56": [1.53, 5.39, 5.15], "O57": [1.47, 1.86, 1.71], "O58": [10.24, 9.86, 5.14], "O59": [10.16, 0.01, 1.77], "O60": [3.88, 0.74, 3.37], "O61": [1.69, 5.85, 2.17], "O62": [0.26, 8.25, 1.41], "O65": [9.29, 2.72, 1.56], "O66": [3.89, 3.72, 2.53], "O67": [5.84, 9.43, 6.72], "O68": [3.19, 8.45, 2.25], "O71": [5.63, 6.75, 6.7], "O72": [8.17, 6.92, 5.64], "O73": [10.24, 3.78, 6.65], "O74": [10.44, 7.02, 7.16], "O77": [1.51, 10.37, 3.3], "O78": [8.48, 9.49, 7.11], "O79": [9.69, 5.97, 2.93], "O80": [9.76, 1.71, 4.1], "O81": [7.38, 4.52, 7.56], "O82": [7.48, 6.82, 0.45], "O85": [0.54, 9.66, 8.2], "O87": [1.85, 5.18, 8.08], "O89": [0.36, 3.85, 3.53], "Zn90": [6.93, 10.66, 7.83], "Zn94": [9.02, 5.32, 6.66], "Zn97": [9.75, 8.07, 5.62], "Zn98": [2.19, 3.09, 3.08], "Zn100": [6.07, 1.26, 5.37], "Zn101": [0.68, 10.45, 6.43], "Zn102": [4.69, 1.98, 2.1], "Zn103": [8.25, 5.93, 9.51], "Zn104": [2.37, 8.84, 4.08], "Te105": [0.53, 5.77, 3.56]}}, {"charge": "+2", "unpaired_electrons": 1, "carriers": "on or beside the defect", "formation_energy_in_r2scan_ev": -0.01, "correction_included_in_hse06_ev": 0.73, "bonds_of_the_added_Te": "O at 1.83, O at 1.94, O at 1.97, O at 2.03, O at 2.08 Å", "atoms_with_most_spin": [{"atom": "Te105", "spin": 0.29}, {"atom": "O79", "spin": 0.18, "from_the_added_atom_angstrom": 1.9, "bonds": "Te at 1.94, Zn at 2.18, In at 2.18 Å"}, {"atom": "O56", "spin": 0.15, "from_the_added_atom_angstrom": 2.0, "bonds": "Zn at 1.99, Te at 2.03, In at 2.11 Å"}, {"atom": "O33", "spin": 0.11, "from_the_added_atom_angstrom": 2.0, "bonds": "Te at 1.97, Zn at 2.07, Zn at 2.14, In at 2.47 Å"}], "unpaired_electrons_tried_in_either_method": [1], "starts": {"HSE06": 1, "r²SCAN": 19}, "largest_force_ev_per_angstrom": 0.029, "relaxed_positions_of_atoms_that_moved_over_0.15_angstrom": {"Ga3": [10.58, 1.86, 2.47], "Ga5": [3.04, 0.78, 4.99], "Ga6": [7.1, 8.02, 6.83], "Ga14": [-0.01, 2.65, 5.17], "In15": [0.9, 5.46, 9.93], "In17": [3.83, 9.31, 7.03], "In19": [1.66, 6.7, 6.69], "In21": [9.32, 7.43, 1.04], "In22": [0.29, 2.46, 8.08], "In23": [10.49, 9.59, 3.05], "O33": [11.35, 7.6, 4.23], "O39": [4.87, 8.4, 9.77], "O44": [-0.14, 1.17, 6.5], "O49": [2.81, 7.82, 8.03], "O50": [10.08, 6.64, 10.01], "O51": [7.78, 4.3, 10.27], "O56": [1.65, 5.34, 5.09], "O57": [1.49, 1.88, 1.7], "O58": [10.23, 9.87, 5.12], "O59": [10.18, 0.16, 1.82], "O60": [3.88, 0.74, 3.36], "O61": [1.48, 5.71, 2.15], "O62": [0.21, 8.4, 1.3], "O65": [9.23, 2.78, 1.58], "O66": [3.89, 3.74, 2.56], "O67": [5.83, 9.44, 6.71], "O68": [3.15, 8.34, 2.25], "O71": [5.64, 6.78, 6.69], "O72": [8.18, 6.94, 5.59], "O73": [10.25, 3.77, 6.65], "O74": [10.46, 7.01, 7.12], "O77": [1.54, 10.34, 3.3], "O78": [8.46, 9.52, 7.11], "O79": [9.57, 5.99, 2.66], "O80": [9.63, 1.69, 4.15], "O81": [7.38, 4.54, 7.52], "O82": [7.44, 6.83, 0.4], "O84": [4.49, 5.14, 4.85], "O85": [0.54, 9.66, 8.2], "O86": [6.85, 5.13, 2.95], "O87": [1.82, 5.14, 8.1], "O89": [0.32, 3.62, 3.48], "Zn90": [6.9, 10.67, 7.82], "Zn92": [3.12, 5.09, 1.21], "Zn94": [9.04, 5.34, 6.62], "Zn97": [9.8, 8.04, 5.54], "Zn98": [2.2, 3.1, 3.13], "Zn101": [0.67, 10.44, 6.41], "Zn102": [4.68, 1.99, 2.1], "Zn103": [8.23, 5.93, 9.48], "Zn104": [2.31, 8.73, 4.04], "Te105": [0.33, 5.7, 3.58]}}, {"charge": "+1", "unpaired_electrons": 0, "carriers": "on or beside the defect", "lowest_of_the_charges_tried_at_fermi_levels": "above 1.63 eV", "formation_energy_in_r2scan_ev": 0.4, "correction_included_in_hse06_ev": 0.25, "bonds_of_the_added_Te": "O at 1.85, O at 2.04, O at 2.09, O at 2.17, O at 2.18 Å", "other_minima": [{"uncorrected_energy_over_this_in_hse06_ev": 0.11, "unpaired_electrons": 0}], "unpaired_electrons_tried_in_either_method": [0, 2], "starts": {"HSE06": 2, "r²SCAN": 32}, "largest_force_ev_per_angstrom": 0.017, "relaxed_positions_of_atoms_that_moved_over_0.15_angstrom": {"Ga1": [1.93, 8.28, 0.82], "Ga3": [10.65, 1.89, 2.49], "Ga5": [3.08, 0.8, 4.94], "Ga6": [7.06, 8.03, 6.8], "Ga11": [4.68, 6.86, 5.06], "Ga14": [0.0, 2.64, 5.15], "In15": [0.78, 5.45, 10.29], "In17": [3.79, 9.26, 7.01], "In19": [1.57, 6.6, 6.81], "In22": [0.26, 2.51, 8.07], "In23": [10.56, 9.59, 3.02], "O33": [11.36, 7.63, 3.98], "O34": [5.83, 9.05, 1.3], "O39": [4.83, 8.39, 9.81], "O44": [-0.09, 1.16, 6.49], "O45": [4.39, 1.17, 6.22], "O46": [8.61, 8.37, 2.8], "O47": [10.73, 3.53, 9.98], "O49": [2.77, 7.79, 8.05], "O50": [10.07, 6.71, 9.8], "O51": [7.81, 4.3, 10.23], "O56": [1.45, 5.26, 5.24], "O57": [1.58, 1.87, 1.67], "O58": [10.23, 9.83, 5.09], "O59": [10.15, 0.19, 1.87], "O61": [2.05, 5.38, 2.7], "O62": [0.19, 8.62, 1.12], "O64": [2.42, 9.94, 10.87], "O65": [9.27, 2.76, 1.58], "O67": [5.79, 9.44, 6.69], "O68": [3.14, 8.4, 2.2], "O71": [5.58, 6.78, 6.68], "O72": [8.13, 6.98, 5.54], "O73": [10.16, 3.72, 6.64], "O74": [10.37, 7.01, 7.0], "O75": [5.64, 7.7, 3.72], "O77": [1.58, 10.38, 3.28], "O78": [8.43, 9.55, 7.09], "O79": [10.6, 5.78, 1.53], "O80": [9.6, 1.63, 4.17], "O81": [7.32, 4.56, 7.48], "O82": [7.5, 6.81, 0.36], "O84": [4.53, 5.07, 4.83], "O85": [0.55, 9.64, 8.14], "O87": [1.67, 5.17, 8.34], "Zn90": [6.88, 10.68, 7.8], "Zn93": [7.5, 6.86, 3.68], "Zn94": [9.02, 5.35, 6.6], "Zn97": [9.85, 7.95, 5.36], "Zn101": [0.7, 10.44, 6.36], "Zn103": [8.25, 5.94, 9.42], "Zn104": [2.29, 8.72, 4.02], "Te105": [0.36, 5.64, 3.4]}}, {"charge": "0", "unpaired_electrons": 1, "carriers": "some spread over the cell", "bonds_of_the_added_Te": "O at 1.85, O at 2.05, O at 2.09, O at 2.15, O at 2.18 Å", "atoms_with_most_spin": [{"atom": "In22", "spin": 0.04, "from_the_added_atom_angstrom": 5.2, "bonds": "O at 2.10, O at 2.13, O at 2.18, O at 2.21, O at 2.34 Å"}], "other_minima": [{"uncorrected_energy_over_this_in_hse06_ev": 0.18, "unpaired_electrons": 1}], "unpaired_electrons_tried_in_either_method": [1], "starts": {"HSE06": 3, "r²SCAN": 43}, "largest_force_ev_per_angstrom": 0.053, "relaxed_positions_of_atoms_that_moved_over_0.15_angstrom": {"Ga3": [10.64, 1.91, 2.48], "Ga5": [3.08, 0.81, 4.95], "Ga11": [4.68, 6.9, 5.07], "Ga14": [-0.05, 2.69, 5.11], "In15": [0.76, 5.43, 10.36], "In16": [9.45, 0.09, 10.92], "In17": [3.75, 9.24, 7.05], "In19": [1.53, 6.57, 6.83], "In22": [0.4, 2.97, 7.91], "In25": [8.87, 0.23, 5.7], "O33": [11.35, 7.66, 4.01], "O34": [5.79, 9.05, 1.29], "O39": [4.85, 8.4, 9.74], "O40": [3.14, 7.76, 5.47], "O44": [-0.06, 1.34, 6.54], "O45": [4.38, 1.2, 6.24], "O46": [8.59, 8.4, 2.8], "O47": [10.72, 3.52, 9.99], "O49": [2.74, 7.71, 8.07], "O50": [10.1, 6.73, 9.82], "O51": [7.81, 4.3, 10.2], "O56": [1.47, 5.28, 5.23], "O57": [1.56, 1.88, 1.69], "O58": [10.26, 9.9, 5.15], "O59": [10.07, 0.21, 1.95], "O61": [2.03, 5.4, 2.69], "O62": [0.19, 8.66, 1.14], "O64": [2.48, 9.89, 10.91], "O65": [9.25, 2.78, 1.56], "O67": [5.76, 9.47, 6.72], "O68": [3.12, 8.34, 2.26], "O72": [8.11, 7.05, 5.54], "O73": [10.09, 3.89, 6.5], "O74": [10.36, 7.06, 7.02], "O75": [5.64, 7.72, 3.73], "O77": [1.58, 10.39, 3.28], "O78": [8.41, 9.58, 7.11], "O79": [10.58, 5.82, 1.55], "O80": [9.56, 1.67, 4.19], "O81": [7.27, 4.57, 7.46], "O82": [7.5, 6.81, 0.36], "O83": [0.5, 0.77, 10.0], "O84": [4.55, 5.1, 4.82], "O85": [0.56, 9.68, 8.16], "O87": [1.55, 4.98, 8.27], "Zn90": [6.86, 10.71, 7.82], "Zn93": [7.5, 6.89, 3.68], "Zn94": [8.89, 5.42, 6.54], "Zn97": [9.85, 8.02, 5.41], "Zn101": [0.7, 10.6, 6.44], "Zn103": [8.29, 5.95, 9.42], "Zn104": [2.28, 8.76, 4.07], "Te105": [0.35, 5.66, 3.43]}}]}